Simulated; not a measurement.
{"formula": "Sr2MnGaO5", "space_group": "Ima2", "property": "piezoelectric response", "method": {"name": "r²SCAN+U (U = 1.7 eV on Mn), from the Berry phases and stresses of strained cells, the Born charges and the vibrations at Γ, at 0 K, with those charges from Berry phases, and with the electronic permittivity in HSE06, in its magnetic order", "program": "dft", "known_error": "In our tests of r²SCAN on three crystals like wurtzite, d₃₃ was 2 to 20% from the measured one, and a soft crystal's coefficients, or those whose electrons' and atoms' parts largely cancel, can be much further off; none of those tests was on a magnet."}, "notes": ["The coefficients are the independent ones of one domain, in Voigt's notation, with x along a and y in the plane of a and b. e is for a held strain, and d for a free crystal.", "The remaining notes are on the crystal's structure and ground state.", "In our tests on oxides, the gap in r²SCAN with a U missed measured ones by 0.5 eV on average, and was about as often too wide as too narrow.", "r²SCAN+U can choose the wrong magnetic order, or give one to a crystal that really has none."], "caution": "Some of these results are doubtful; see the notes after them.", "structure": {"cell": {"a": 16.33, "b": 5.498, "c": 5.355}, "sites": [["Sr", "8c", 0.1122, 0.0134, 0], ["Mn", "4a", 0, 0, 0.5027], ["Ga", "4b", 0.25, 0.5695, 0.9601], ["O", "4b", 0.25, 0.6222, 0.6119], ["O", "8c", 0.0049, 0.7484, 0.7517], ["O", "8c", 0.1457, 0.0423, 0.5196]], "relaxed_in": "r²SCAN+U (U = 1.7 eV on Mn)", "starting_structure": "a measured one from the Crystallography Open Database"}, "values": {"largest_longitudinal_e_C_per_m2": 0.59, "largest_longitudinal_d_pC_per_N": 4.3, "largest_shear_d_pC_per_N": 8.4, "size_of_hydrostatic_d_pC_per_N": 0.4, "largest_longitudinal_g_mV_m_per_N": 31.5, "largest_thickness_coupling_k2_percent": 1.2, "largest_shear_thickness_coupling_k2_percent": 2.8, "largest_clamped_film_e31f_C_per_m2": 0.67, "largest_harvesting_figure_GPa": 3.5, "e_C_per_m2": {"e15": 0.43, "e24": 0.05, "e31": 0.38, "e32": 0.03, "e33": -0.59}, "d_pC_per_N": {"d15": 6.5, "d24": 0.7, "d31": 4.8, "d32": -0.9, "d33": -4.3}, "elastic_constants_GPa": {"C11": 183, "C12": 106, "C13": 92.4, "C22": 195, "C23": 67.6, "C33": 227, "C44": 67.4, "C55": 66.6, "C66": 71.2}}, "ground_state": {"method": "r²SCAN+U", "program": "dft", "energy_above_hull_meV_per_atom": 0, "magnetic_order": "antiferromagnetic"}, "notes_on_the_results": {"notes": ["Perturbation theory here doesn't take r²SCAN with spin, so the electronic permittivity, on which k² and g rest in part, is HSE06's. The field's k-mesh was a little too coarse. So HSE06's response is corrected by half of the change that PBEsol+U shows from that mesh to a converged one, since HSE06's electronic permittivity changed by about that share in our tests. Uncorrected, the mean electronic permittivity is 3.90. In our tests HSE06's electronic permittivity was 5% below the measured one in MnO, and 7 to 25% below PBEsol+U's in four oxides.", "The longitudinal e is largest in size along c, at −0.59 C/m². Of that, +0.24 comes from the electrons with the atoms held, and −0.83 from the atoms' shifts.", "A plate's most nearly longitudinal thickness vibration has a coupling k² of up to 1.2%, with the plate's normal along c. Along it, the static permittivity with the cell held is 14.8, and the stiffness against stretching is 227 GPa. A shear thickness vibration's k² is up to 2.8%, with the normal along (x, y, z) = (0.53, 0.00, 0.85). Its motion is along (x, y, z) = (0.87, 0.00, −0.50), with an e of 0.47 C/m² in size and a stiffness at zero field of 57.9 GPa. The static permittivity along that normal is 14.7.", "In a film that its substrate holds in the plane, the transverse coefficient e₃₁,f, which is the charge on its faces for a stretch in the plane, is up to 0.67 C/m² in size, with the film's normal along (x, y, z) = (0.87, 0.00, 0.49). With that normal, e₃₁,f is −0.67 C/m² for a stretch along (x, y, z) = (−0.49, 0.00, 0.87), against −0.19 for one across that. Of the −0.67, +0.21 comes from the electrons with the atoms held, and −0.88 from the atoms' shifts. The harvesting figure e₃₁,f²/ε is up to 3.5 GPa, with the normal along (x, y, z) = (0.87, 0.00, 0.49), where the film's relative permittivity is 14.5.", "In size, the largest longitudinal d is 4.3 pC/N, along c. The largest voltage coefficient g of a plate with electrodes on its faces, which is d over the free crystal's permittivity, both along its normal, is 31.5 mV m/N, along c. The largest shear coefficient of any cut is 8.4 pC/N in size, with the field along (x, y, z) = (0.52, 0.00, 0.86), and the shear in a plane that contains the field. The hydrostatic coefficient, which is the polarisation that an equal pressure on all sides gives, is 0.4 pC/N in size. For a field along the polar axis, in whichever sense gives the larger result, the least of the three principal strain coefficients is −4.3 pC/N.", "For comparison, the crystal was relaxed again and calculated wholly in PBEsol, with a U of 3.9 eV on Mn. Its volume there is 1.0% smaller. That gives a largest longitudinal e of 0.69 C/m² and d of 5.1 pC/N. That relaxation, and any run in PBEsol with phonons or Berry phases, count in this record's times, but not in its values.", "The remaining notes are on the crystal's structure and ground state.", "Against the structure on which the magnetic orders were first compared, the lowest one's relaxation strains the crystal by up to 2.2% and shifts atoms by up to 0.06 Å."]}, "run_times": {"this_property": ["r²SCAN+U finite-difference Γ-point phonons with their ground state (18 atoms, 64 k-points, spin-polarised): 22 min on 16 vCPUs (AMD EPYC).", "r²SCAN+U single point with Berry-phase polarisation, 37 runs (18 atoms, 6×6×6 k-mesh, spin-polarised): 89 s to 3.3 min each on 16 vCPUs, summing to 97 min.", "HSE06 single point (18 atoms, 24 k-points, spin-polarised): 2.8 min on 16 vCPUs (AMD EPYC).", "HSE06 DFPT permittivity and Born charges with their ground state (18 atoms, 24 k-points, spin-polarised): 24 min on 32 vCPUs (AMD EPYC).", "PBEsol+U single point, 6 runs (18 atoms, spin-polarised): from 11 s (24 k-points, light settings) to 20 s (36 k-points) on 4 vCPUs (AMD EPYC), summing to 86 s.", "PBEsol+U single point, 2 runs (18 atoms, 147 k-points, spin-polarised): 14 to 18 s each on 16 vCPUs (AMD EPYC).", "PBEsol+U search for the lowest filling of the orbitals, 3 runs (18 atoms, 9 k-points, spin-polarised, light settings): 7 to 8 s each on 4 vCPUs (AMD EPYC), summing to 22 s.", "PBEsol+U single point with band energies, 4 runs (18 atoms, 147 k-points, spin-polarised): from 19 s (bands at 6 k-points) to 31 s (bands at 88 k-points) on 16 vCPUs (AMD EPYC), summing to 93 s.", "PBEsol+U DFPT permittivity and Born charges with their ground state, 2 runs (18 atoms, spin-polarised): 65 s (24 k-points) and 8.8 min (120 k-points, 480-point k-mesh for the field's response in a reduced basis) on 16 vCPUs (AMD EPYC).", "PBEsol+U relaxation (18 atoms, 36 k-points, spin-polarised, 6 steps): 11 s on 16 vCPUs (AMD EPYC).", "PBEsol+U DFPT Γ-point phonons, permittivity and Born charges with their ground state (18 atoms, 120 k-points, 480-point k-mesh for the field's response in a reduced basis, spin-polarised): 41 min on 16 vCPUs (AMD EPYC).", "PBEsol+U single point with Berry-phase polarisation, 7 runs (18 atoms, 6×6×6 k-mesh, spin-polarised): 1.7 to 3.0 min each on 16 vCPUs, summing to 17 min.", "Together these used 64 vCPU-hours."]}}